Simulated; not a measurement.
{"formula": "LaGe3", "space_group": "P6_3/mmc", "property": "optical response and colour of a metal", "method": {"name": "r²SCAN", "program": "dft", "known_error": "In our tests on 21 metals, its reflectance near 633 nm missed the measured one by 4 percentage points in the median, but by 19 to 28 in copper, TiN and AuAl₂, and in an earlier test by 38 in VN."}, "notes": ["The spectrum is that of independent particles, without local fields or spin–orbit coupling. The free electrons' damping isn't calculated, but taken as 0.1 eV. The transitions between bands are smeared by 0.1 eV, and their lifetimes, which would smooth peaks and dips, are left out.", "A reflectance is a flat surface's at normal incidence, and the colour is that of its mirror reflection in daylight. They and ε are means over polarisations. The film is free-standing and has that mean ε, and the sunlight is AM1.5G. The sphere is far smaller than the wavelength, and a value for a range is a mean over photon energy. The dip is the lowest clear local minimum from 390 to 750 nm, and its place is only rough.", "r²SCAN misplaces the f levels of La, so the transitions from or to them are unreliable.", "The lowest plasmon is taken as the first energy at which ε₁ rises through zero with an ε₂ under 2, or under 5 if that zero is sharp. The strongest peak of energy loss can lie far higher. Over 8 eV ε₁ often grazes zero, so the plasmon can be many eV wide, and another zero could have counted. Its energy hasn't been tested against measurement."], "caution": "The crystal's structure or ground state is in some doubt; see the notes after the results.", "values": {"unscreened_plasma_energy_of_free_electrons_eV": 6.02, "least_unscreened_plasma_energy_over_polarisations_eV": 3.79, "polarisation_of_plasmon_and_onset": "along c", "lowest_plasmon_eV": 14.09, "interband_onset_eV": null, "reflectance_percent": {"450 nm": 60, "550 nm": 65, "633 nm": 63, "650 nm": 62}, "permittivity_at_633_nm": {"ε1": 1.2, "ε2": 26}, "dip_in_reflectance": {"wavelength_nm": 400, "reflectance_percent": 57}, "interband_ε2": {"0.5 eV": 34, "0.75 eV": 26, "1 eV": 25, "1.25 eV": 28, "1.5 eV": 28, "2 eV": 26, "3 eV": 19, "5 eV": 9.1}, "colour_CIELAB": {"L*": 84, "a*": -1, "b*": 4, "C*": 4}, "sunlight_absorbed_by_an_opaque_piece_percent": 36, "daylight_through_a_10_nm_film_percent": 17, "width_of_hyperbolic_range_eV": 0.16, "absorption_of_a_small_sphere_in_water_um2_per_um3": {"400 to 700 nm": 11, "700 to 1350 nm": 2.8}, "mean_interband_ε2_from_800_to_2500_nm": 27}, "structure": {"cell": {"a": 6.427, "c": 4.924}, "sites": [["La", "2c", "1/3", "2/3", 0.25], ["Ge", "6h", 0.8614, 0.7228, 0.25]], "relaxed_in": "r²SCAN", "starting_structure": "a calculated one from the Alexandria database"}, "ground_state": {"method": "r²SCAN", "program": "dft", "energy_above_hull_meV_per_atom": 88, "magnetic_order": "none"}, "notes_on_the_results": {"notes": ["The free electrons' plasma energy is 6.02 eV (3.8 across c and 8.9 along c). The plasmon is given for light polarised along c, where the crystal conducts best. With the transitions between bands, the lowest plasmon lies at 14.09 eV, where that polarisation's ε₁ rises through zero and ε₂, with the free electrons' part, is 0.33.", "For light polarised along c, the ε₂ of the transitions between bands is already over 1 at 0.3 eV, the lowest energy that is looked at, so no onset is given. A clear window, in which it stays under 1 just above the plasmon, is looked for only where the plasmon lies under 5 eV.", "At 633 nm, by axis, ε is 13 + 29i across c and −22 + 19i along c. Depending on the polarisation, it reflects 56% across c and 77% along c, a contrast of 22 points by the unrounded values.", "The absorption of a small sphere of it in water has no strong, clear peak between 0.5 and 5 eV, but rises to 58 μm² per μm³ by 5 eV. The sphere's plasmon needs ε₁ near −3.5 and a small ε₂.", "From 0.93 eV to 1.09 eV the crystal is hyperbolic: ε₁ is negative for one polarisation and positive for another, and in both larger in size than ε₂. The loss matters least at 1.00 eV, where ε is 23 + 22i across c and −89 + 41i along c. Its lower end is set by the positive ε₁, and just beyond it ε is 19 + 19i across c. Its upper end is set by the positive ε₁, and just beyond it ε is 25 + 25i across c.", "The remaining notes are on the crystal's structure and ground state.", "Another structure of this formula, one built by analogy in space group Cmcm, lies 9 meV per atom below the crystal."]}, "run_times": {"this_property": ["r²SCAN single point with independent-particle optics (8 atoms, 441 k-points, 130 bands, k·p interpolation between the k-points): 65 s on 4 vCPUs (AMD EPYC)."]}}